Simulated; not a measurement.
{"formula": "V3CP", "space_group": "Cmcm", "property": "dilute substitutional solute", "of": {"solute": "Cu"}, "method": {"name": "r²SCAN supercell, relaxed in a fixed cell and corrected for its strain", "program": "dft", "known_error": "In pure non-magnetic metals, plain r²SCAN missed 22 measured heats of solution by 0.13 eV on average and up to 0.5, 32 changes of volume by 0.6 Å³ and up to 3.8, with transition metals' the worst, and 18 bindings with a vacancy by 0.07 eV and up to 0.2, and all three heats at saturation were 0.3 to 0.7 eV too high; no compound was checked."}, "notes": ["One atom of Cu took the place of one of P or V or C in a supercell of 60 atoms that repeats every 9.3 Å, and the atoms were relaxed in the fixed cell. Each of four unlike sites was calculated.", "An element's sites are numbered in the order in which the structure lists them."], "caution": "Some of these results are doubtful; see the notes after them.", "structure": {"cell": {"a": 3.108, "b": 9.623, "c": 7.479}, "sites": [["V", "4c", 0, 0.0641, 0.25], ["V", "8f", 0, 0.3648, 0.0551], ["C", "4a", 0, 0, 0], ["P", "4c", 0, 0.746, 0.25]], "relaxed_in": "r²SCAN", "starting_structure": "a calculated one from the Materials Project"}, "values": {"replaces": "P", "heat_of_solution_from_its_element_eV": 0.04, "chemical_potential_of_the_replaced_atom_for_that_heat_from_its_element_eV": -1.99, "heat_of_solution_at_saturation_eV": 0.04, "change_of_volume_Å3_per_solute_atom": 1.2}, "ground_state": {"method": "r²SCAN", "program": "dft", "energy_above_hull_meV_per_atom": 11, "magnetic_order": "none"}, "notes_on_the_results": {"notes": ["Its heat of solution on P is 0.04 eV, counted from fcc Cu (space group Fm-3m). That is for the growth of the host that favours the solute most, with a chemical potential, counted from the element at 0 K, of −1.99 eV for P, in equilibrium with solid V₆C₅ from the Materials Project, solid V₃P from the Materials Project and solid V₁₈C₂P₉ from the Materials Project. The heat would be 1.86 eV on V1, 2.18 eV on V2 and 3.30 eV on C, in the growth that favours each. None of the compounds of Cu that were calculated would form first in that growth, so the heat at saturation is the same. The higher the heat at saturation, the less dissolves.", "With the Cu on P, relaxing moves the nearest atoms: 8 V by 0.07 Å outwards on average. The Cu ends 0.04 Å off the site, and as nearest neighbours has 8 V at 2.42 to 2.60 Å. By the cell's stress and the host's bulk modulus, each atom of Cu would swell the crystal by 1.2 Å³, or 11% of a mean atom's volume. The Cu has next to no moment.", "On V1 the Cu would change the volume by +0.4 Å³, and has 2 C at 1.94 Å and 2 P at 2.46 Å. On V2 it would change the volume by +1.0 Å³, and has 2 C at 2.10 Å and 2 P at 2.41 Å. On C it would change the volume by +11.4 Å³, ends 0.58 Å off the site, and has 6 V at 2.18 to 2.53 Å and 1 P at 2.37 Å.", "No site between the atoms was calculated. Each cell was relaxed again after the Cu had been pushed 0.3 Å off its place, so that no symmetry could hold it. That lowered the cell's energy by 0.11 eV for the lone Cu on C, and the results above are for that form. A lower form may still have been missed. Zero-point motion and the entropy of vibrations are left out."]}, "run_times": {"this_property": ["Choice of a supercell: 2 s on 16 vCPUs (Intel Xeon).", "r²SCAN single point, 13 runs: from 23 s (10 atoms, 1,440 k-points) to 2.9 min (60 atoms, 3×3×3 k-mesh, spin-polarised) on 16 vCPUs, summing to 19 min.", "r²SCAN relaxation in a fixed cell, 13 runs (60 atoms, 3×3×3 k-mesh): from 21 s (4 steps) to 2.4 min (6 steps) on 16 vCPUs, summing to 11 min.", "Together these used 7.9 vCPU-hours.", "Its runs, timed or not, include those on the perfect crystal, but not any shared ones behind its elements' energies and its competing phases."]}}